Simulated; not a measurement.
{"formula": "Sr2CaIrO6", "space_group": "I4/m", "property": "orbital make-up of the electronic states", "method": {"name": "r²SCAN, with Löwdin's projections of the states", "program": "our DFT code", "known_error": "In our tests on 61 crystals, our DFT code and VASP agreed within 0.05 eV on a centre and 1 point on a share nine times in ten, but another choice of orbitals often changes a share by 10 to 60% of itself, and typically moves a centre by 0.1 eV, or by 0.3 for an early metal's d and 0.7 for a metal's p."}, "notes": ["Our DFT code projects the states on free atoms' orbitals, made orthogonal by Löwdin's method, and our own script averages over energy, so counts and shares are approximate.", "A shell's centre is the mean energy of the middle 80% of its filled states, over all its element's atoms, and its marks are the means around their 10% and 90% points. Its count includes its share of the bonds, so a formally empty shell has one too.", "What a shell has below the lowest energy that is counted, as in the 2s bands of N, O and F, is left out, so its count can be short.", "Energies are from the valence-band top, and states are counted down to −12 eV. A shell may have gaps between its marks, so its centre is a mean and needn't be a level. Weight in a distant band can pull a mark far out, and the centre too.", "The shares of the highest filled and the lowest empty state are means over any states that are degenerate with them. Those within 0.3 eV can differ, since a flatter band nearby can outweigh that state.", "The rest of the states lies in shells that aren't named, such as most elements' outer s, or in no orbital, as between the atoms. Most metals' empty p shells aren't projected on, so their neighbours' counts and shares take in part of that weight.", "The empty d shells of Sr and Ca are projected on for the shares, and not for the counts.", "The d shells of Sr and Ca are wide enough to take in part of the neighbours' states, so their weight in the filled states can be too high.", "These states are calculated without spin–orbit coupling, which would split Ir 5d.", "The remaining notes are on the crystal's structure and ground state.", "The magnetic orders were compared without spin–orbit coupling, which is strong on Ir, and can change which is lowest.", "r²SCAN can choose the wrong magnetic order, or give one to a crystal that really has none."], "caution": "The crystal's structure or ground state is in some doubt; see the notes after the results.", "structure": {"cell": {"a": 5.744, "c": 8.324}, "sites": [["Sr", "4d", 0, 0.5, 0.25], ["Ca", "2a", 0, 0, 0], ["Ir", "2b", 0, 0, 0.5], ["O", "4e", 0, 0, 0.2684], ["O", "8h", 0.2105, 0.3319, 0]], "relaxed_in": "r²SCAN", "starting_structure": "a calculated one from the Open Quantum Materials Database"}, "values": {"filled_shells": {"Ir 5d": {"electrons_per_atom": 6.0, "centre_eV": -5.21, "lower_mark_eV": -6.4, "upper_mark_eV": -0.4}, "O 2p": {"electrons_per_atom": 5.1, "centre_eV": -2.71, "lower_mark_eV": -5.8, "upper_mark_eV": -1.0}}, "shares_within_0.3_eV_of_the_valence_band_top_percent": {"O 2p": 59, "Ir 5d": 35, "Sr 4d": 3, "Ca 3d": 1, "the rest": 3}, "shares_within_0.3_eV_of_the_conduction_band_bottom_percent": {"Ir 5d": 52, "O 2p": 36, "Ca 3d": 5, "Sr 4d": 4, "the rest": 2}, "shares_of_the_highest_filled_state_percent": {"O 2p": 58, "Ir 5d": 36, "Sr 4d": 2, "Ca 3d": 1, "the rest": 3}, "shares_of_the_lowest_empty_state_percent": {"Ir 5d": 56, "O 2p": 30, "Ca 3d": 8, "Sr 4d": 5, "the rest": 2}}, "ground_state": {"method": "r²SCAN", "program": "our DFT code", "energy_above_hull_meV_per_atom": 13, "magnetic_order": "antiferromagnetic"}, "notes_on_the_results": {"notes": ["The remaining notes are on the crystal's structure and ground state.", "The crystal lies 13 meV per atom above another structure of this formula, one from the Materials Project in space group P2_1/c.", "Without a U, the gap in r²SCAN of a compound with moments on an open d shell can be several times too narrow."]}, "run_times": {"this_property": ["Our DFT code, r²SCAN single point with density of states, 2 runs (20 atoms, 100 k-points, 700-point k-mesh for the density of states, spin-polarised): 47 to 48 s each on 16 vCPUs (AMD EPYC).", "Of these, the runs added for the analysis of the shells (methods run: r²SCAN) used 13 vCPU-minutes.", "Of these, the runs added for the analysis of the band edges (methods run: r²SCAN) used 13 vCPU-minutes.", "A calculation may also rest on runs that weren't added for it."]}}